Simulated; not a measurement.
{"formula": "Ag2SiSe3", "space_group": "P2_1/c", "property": "point defect", "of": {"defect": "N on Se's site", "site": ["Se", "4e", 0.3448, 0.1772, 0.0239]}, "method": {"name": "r²SCAN supercell at one k-point, searched from several starting structures in PBEsol, corrected for its size, and set against HSE06's band edges", "program": "VASP 6.6.1, with our DFT code for the band edges and the permittivity, and pydefect 0.10.1 for the correction", "known_error": "Twenty-four acceptors' levels were 0.26 eV from measured ones on average, and mostly too deep; formation energies were 0.5 eV off for Schottky and Frenkel pairs, nearly all in halides, and a like calculation of neutral oxygen vacancies was 0.8 eV off."}, "notes": ["N₂ is taken as no richer than at 1000 K and 1 bar, and all else is at 0 K.", "Only the nearest neighbours are listed, so longer bonds may be left out.", "The remaining notes are on the crystal's structure and ground state.", "r²SCAN puts Cu's and Ag's filled d levels too high, so such a compound's gap is typically 0.6 to 1.1 eV too narrow, and can close."], "caution": "Some of these results are doubtful; see the notes after them.", "values": {"host_band_gap_eV": 1.68, "stable_charges": [0, -1], "transition_levels": [{"charges": "0/-1", "above_valence_band_eV": 0.13, "below_conduction_band_eV": 1.55, "kind": "shallow acceptor"}], "formation_energy_with_fermi_level_at_valence_band_top_eV": {"0": 2.32, "-1": 2.45}, "formation_energy_with_fermi_level_in_mid_gap_eV": 1.61, "growth_for_these_energies": {"favours_the_defect": "most", "chemical_potentials_from_elements_at_0_K_eV": {"N": -1.06, "Se": 0.0}, "in_equilibrium_with": ["the phases into which the crystal would decompose, in its place", "elemental Se", "solid SiSe₂ (structure by analogy)", "solid Si₃N₄ from the Materials Project"]}}, "structure": {"cell": {"a": 6.865, "b": 6.967, "c": 13.838, "beta": 117.86}, "sites": [["Ag", "4e", 0.013, 0.1344, 0.3654], ["Ag", "4e", 0.266, 0.5412, 0.7605], ["Si", "4e", 0.341, 0.6551, 0.4993], ["Se", "4e", 0.0387, 0.7473, 0.8476], ["Se", "4e", 0.3448, 0.1772, 0.0239], ["Se", "4e", 0.3874, 0.6964, 0.1523]], "relaxed_in": "r²SCAN", "starting_structure": "a guess, made by putting other elements into another crystal's structure, and relaxing or resizing it with learned potentials"}, "ground_state": {"method": "r²SCAN", "program": "our DFT code", "energy_above_hull_meV_per_atom": 18, "magnetic_order": "none"}, "notes_on_the_results": {"notes": ["Charges from +3 to −1 were calculated, in a supercell of 48 atoms whose images lie 9.8 Å apart. There, at one mean-value k-point, away from Γ, VASP relaxed 17 defect structures with PBEsol, and then, with r²SCAN, the best at each charge that the defect held. A relaxation stops, often at its first step in the second functional, once it is predicted to gain under 4 meV more in the first or 8 meV in the second, and that gain is counted. One that runs out of steps may have up to 50 meV left. The size correction (after Kumagai and Oba) uses a static permittivity of 10.3 to 12.2 by axis. Of three sites it is on the one that is lowest at a charge of −1, by 1.23 and 1.26 eV in PBEsol. Its other charges were started only there, and on another site its levels may differ.", "Aligned by the mean electrostatic potential, HSE06's valence-band top lies 0.39 eV below r²SCAN's, and its conduction-band bottom 0.18 eV above r²SCAN's, whose gap is 1.12 eV with the supercell's settings. Unless it is said below, a deep level stays put while those edges move, so its depth changes by that edge's shift.", "The level (0/−1) is shallow: no deeper state of its hole was found by a search that began in PBEsol, and a hydrogen-like model with a calculated band mass of 1.2 free-electron masses binds it by roughly 0.13 eV.", "At a charge of −1, it has 2 Si at 1.70 Å and 1 Ag at 2.23 Å, where Se had 2 Si at 2.33 Å and 1 Ag at 2.66 Å, and lies 0.7 Å off the site.", "These energies put the crystal 18 meV per atom above its competing phases of other formulas, which is within the functional's error, so it is taken as level with them, which narrows the chemical potentials' range or fixes them.", "With the Fermi level at the valence-band top, the formation energy is 2.54 eV at a charge of +1. By these runs that charge is never stable, and in a larger cell the defect may not keep it.", "The remaining notes are on the crystal's structure and ground state.", "An estimate puts this formula's other structure higher. It rests on a stored DFT result in our DFT code's r²SCAN+rVV10, shifted by a fit to the scale of our DFT code's r²SCAN. Only the shift depends on a structure that a learned potential relaxed."]}, "run_times": {"this_property": ["Our DFT code, r²SCAN single point (24 atoms, 18 k-points): 22 s on 4 vCPUs (AMD EPYC).", "Our DFT code, HSE06 single point with band energies (24 atoms, 36 k-points, bands at 3 k-points): 8.3 min on 32 vCPUs (AMD EPYC).", "Our DFT code, r²SCAN single point with band energies (24 atoms, 36 k-points, bands at 4 k-points): 13 s on 16 vCPUs (AMD EPYC).", "Our DFT code, r²SCAN DFPT Γ-point phonons, permittivity and Born charges with their ground state (24 atoms, 48 k-points, further k-points of its own for the field's response): 8.9 min on 16 vCPUs (AMD EPYC).", "pydefect, finite-size charge corrections, 16 runs: 2 to 3 s each on 4 vCPUs (AMD EPYC), summing to 46 s.", "Its runs, timed or not, include those on the perfect crystal, and any on an element, but not those behind its hull of competing phases."]}}